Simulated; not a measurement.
{"formula": "BaTi2F10", "space_group": "C2/c", "property": "point defect", "of": {"defect": "Ba vacancy"}, "method": {"name": "r²SCAN supercell at one k-point, searched from several starting structures in PBEsol, corrected for its size, and set against HSE06's band edges", "program": "VASP 6.6.1, with our DFT code for the band edges and the permittivity, and pydefect 0.10.1 for the correction"}, "notes": ["Charges from +2 to −2 were calculated, in a supercell of 78 atoms whose images lie 10.9 Å apart. There, at one mean-value k-point, away from Γ, VASP relaxed 37 defect structures with PBEsol, and then, with r²SCAN, the best at each charge that the defect held. A relaxation stops, often at its first step in the second functional, once it is predicted to gain under 4 meV more in the first or 8 meV in the second, and that gain is counted. One that runs out of steps may have up to 50 meV left. The size correction (after Kumagai and Oba) uses a static permittivity of 9.0 to 12.4 by axis.", "Only the nearest neighbours are listed, so longer bonds may be left out.", "The remaining notes are on the crystal's structure and ground state.", "The gap of a halide in r²SCAN is typically 25 to 35% too narrow, by our tests."], "caution": "Some of these results are doubtful; see the notes after them.", "structure": {"cell": {"a": 6.016, "b": 14.763, "c": 8.387, "beta": 107.08}, "sites": [["Ba", "4e", 0, 0.0763, 0.25], ["Ti", "8f", 0.1936, 0.343, 0.1061], ["F", "4e", 0, 0.294, 0.25], ["F", "4e", 0, 0.8026, 0.25], ["F", "8f", 0.0814, 0.3607, 0.552], ["F", "8f", 0.1621, 0.208, 0.0757], ["F", "8f", 0.1835, 0.059, 0.9854], ["F", "8f", 0.2258, 0.4294, 0.2674]], "relaxed_in": "r²SCAN", "starting_structure": "a guess, made by putting other elements into another crystal's structure, and relaxing or resizing it with learned potentials"}, "values": {"stable_charges": null, "transition_levels": null, "formation_energy_with_fermi_level_at_valence_band_top_eV": null, "formation_energy_with_fermi_level_in_mid_gap_eV": null}, "ground_state": {"method": "r²SCAN", "program": "our DFT code", "energy_above_hull_meV_per_atom": 32, "magnetic_order": "none"}, "notes_on_the_results": {"notes": ["The band edges are HSE06's, by our DFT code, 6.2 eV apart. Aligned by the mean electrostatic potential, HSE06's valence-band top lies 1.04 eV below r²SCAN's, and its conduction-band bottom 0.63 eV above r²SCAN's, whose gap is 4.53 eV with the supercell's settings. Unless it is said below, a deep level stays put while those edges move, so its depth changes by that edge's shift.", "The defect's levels aren't settled, since at a charge of +2, +1 and 0 the whole cell rearranged.", "The study goes on without counting those runs of the defect, so none of the numbers below is settled. As the Fermi level rises through the gap, the defect's charge goes from 0 to −1, then −2. (0/−1) isn't settled: it comes out 1.44 eV above the valence-band top and 4.76 eV below the conduction-band bottom, but would move towards the trapped hole's level by as much as that one is too deep. The crossing (0/−2) doesn't depend on that, and lies 2.25 eV above the valence-band top. (−1/−2) lies 3.05 eV above the valence-band top and 3.15 eV below the conduction-band bottom: its hole traps itself on a pair of F that were 2.34 Å apart. That comes from the closed shell's own orbital, counted from the band edge, which avoids the self-interaction that spreads such a carrier. This level moves with that edge, so HSE06's shift is no part of its depth.", "At a charge of −2, its 11 nearest F (at first 2.74 to 3.21 Å away) move about 0.05 Å outwards. At a charge of 0, one F atom nearby moves 1.8 Å towards the site, and then has 1 F at 1.41 Å, while one other F atom moves 1.2 Å towards the site. At a charge of −1 the defect has the trapped hole. It is shared by two F, which close from 2.34 to 1.93 Å and hold 52% and 44% of its orbital.", "Formation energy, not settled: 1.26 eV with the Fermi level in mid-gap (2.97 eV at the valence-band top and −4.94 eV at the conduction-band bottom), under the conditions of growth that favour the defect most, with a chemical potential, counted from the element at 0 K, of −11.49 eV for Ba, in equilibrium with F₂ gas at 1000 K and 1 bar, solid TiF₄ from the Materials Project and solid BaTiF₆ from the Materials Project. Under the conditions that favour it least, it costs 4.85 eV more. Where the energy is below zero, the defect would form until it had moved the Fermi level. These energies put the crystal 32 meV per atom above its competing phases of other formulas, so it is taken as level with them, which narrows the chemical potentials' range or fixes them.", "At a charge of −1 the defect can capture an electron from the conduction-band bottom, which frees 3.15 eV. Its luminescence isn't settled, since its levels aren't, so these numbers are only for information. The atoms then move, by 5.0 amu^½ Å in mass-weighted distance, and give 2.38 eV to phonons, so the emission peaks at 0.77 eV. Of that relaxation, 0.56 eV is the correction for the cell's size, mostly for the ions' polarisation beyond it. The motion and its forces are only those within the cell. By the forces that set off that motion, the phonons' mean energy is 58 meV, and so the Huang–Rhys factor is 41. That makes the band 0.87 eV wide at half its height in the cold, and 0.97 eV at 300 K. The two states' parabolas cross 0.06 eV up, which is the classical barrier to capture without light. Any error in HSE06's gap passes into these energies.", "At a charge of +2, +1 and 0 at least one starting structure didn't settle, or rearranged the whole cell, and is left out. At a charge of 0 or above, the vacancy's holes can bond the anions around it in many ways. So further starting structures brought those anions together, or moved one towards the empty site. The most promising new structures, if any, were also relaxed in r²SCAN, and count where it finds them clearly lower. A still lower one isn't ruled out. At a charge of +1, r²SCAN's own state would be stable. It is left out, since this method can't put a further hole's energy on the same footing as the trapped first one's, so the defect may well turn positive.", "These further numbers aren't settled. States at a charge of +2, +1 and 0 aren't counted, since the whole cell rearranged. If they are counted, then by r²SCAN's own states, at +2, +1, 0, −1 and −2, without the trapped one, (+2/+1) lies 1.34 eV above the valence-band top, (+1/0) lies 1.67 eV above the valence-band top and (0/−2) lies 2.43 eV above the valence-band top."], "on_the_method": {"known_error": "This sort of defect wasn't checked systematically, but donors' levels deeper than 0.1 eV were 0.4 eV from measured ones on average, and anion vacancies' 0.6 eV; formation energies were 0.5 eV off for Schottky and Frenkel pairs, nearly all in halides, and a like calculation of neutral oxygen vacancies was 0.8 eV off."}}, "run_times": {"this_property": ["Our DFT code, r²SCAN single point (26 atoms, 40 k-points): 16 s on 4 vCPUs (Intel Xeon).", "Our DFT code, HSE06 single point with band energies (26 atoms, 20 k-points, bands at 2 k-points): 2.2 min on 16 vCPUs (Intel Xeon).", "Our DFT code, r²SCAN single point with band energies (26 atoms, 60 k-points, bands at 4 k-points): 6 s on 16 vCPUs (AMD EPYC).", "Our DFT code, r²SCAN DFPT Γ-point phonons, permittivity and Born charges with their ground state (26 atoms, 40 k-points, further k-points of its own for the field's response): 66 s on 16 vCPUs (AMD EPYC).", "pydefect, finite-size charge corrections, 30 runs: 2 to 5 s each on 4 vCPUs, summing to 87 s.", "Its runs, timed or not, include those on the perfect crystal, and any on an element, but not those behind its hull of competing phases."]}}